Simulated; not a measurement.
{"series": "Ir(CH2CHCH2)(CO)3* + O* → Ir(CO)3* + CH2CH(CH2)O*, on the clean faces of conductors", "what_changes": "the face", "about": "These values are gathered from the members' own records, and the series may have further members that aren't given here. A pair of members is compared in the methods that have both. The methods disagree on it if two put it in opposite orders, each by more than any stated margin, and it's otherwise too close to tell if one is within that margin. Signs are counted likewise. A percentage is null where the mean size is within the margin. Agreement between methods doesn't show that they're right.", "quantities": [{"quantity": "the reaction's energy, in eV", "methods_and_checks": ["Plane-wave PAW DFT. rev-vdW-DF2 made the structures and vibrations, from starts that learned potentials proposed, and r²SCAN+rVV10, optB88-vdW and RPBE are single points on those structures. optB88-vdW is close kin to rev-vdW-DF2, so their agreement shows little, and RPBE has no dispersion, so it binds large fragments too weakly. A star marks what is adsorbed. Each fragment is alone in its cell on a clean face, where a film that grows is crowded and rough. Energies are electronic, with no zero-point energy unless they say so. Against 9 binding energies of H, O and small molecules on Ru, Rh and Ir, derived from measurements, the mean absolute error was 0.33 eV (29% of the mean size) in rev-vdW-DF2, 0.49 (43%) in r²SCAN+rVV10, 0.33 (29%) in optB88-vdW and 0.29 (25%) in RPBE. In rev-vdW-DF2, all of them were too strong. RPBE's error is mostly that of NH₃ and two alkanes, which it binds too weakly or not at all. In rev-vdW-DF2, 7 differences between them of over 0.2 eV (0.61 on average) were 25% off, and 100% had the right sign. So rev-vdW-DF2 missed our pass mark (0.2 eV and 25%, with differences under 50% off and 85% right in sign). Trends between faces are barely tested. No measured case had a halogen, a precursor or a large ligand, or was on Mo or a compound. In all 26 whole reactions that were checked against tabulated enthalpies (of metal halides, carbonyls and RuO₄), all four methods put the way from the gaseous precursor to the film too far uphill, by a mean 1.6 to 1.9 eV a molecule (47% to 57% of the mean size). Their spread doesn't show this error, and how it's shared among the steps is unknown."], "members": [{"member": "Ir(100)", "rev-vdW-DF2": -0.26, "r²SCAN+rVV10": -0.31, "optB88-vdW": -0.24, "RPBE": -0.29}, {"member": "Ir(111)", "note": "Ir(CH2CHCH2)(CO)3* has a ligand that touches its Ir only by another atom than the usual C, which is 2.81 Å away. Ir(CH2CHCH2)(CO)3* is 0.35 eV higher in rev-vdW-DF2 in the lowest pose found with no bond past the usual limit.", "rev-vdW-DF2": -0.04, "r²SCAN+rVV10": 0.04, "optB88-vdW": -0.14, "RPBE": -0.35}, {"member": "Ir(211)", "rev-vdW-DF2": -0.44, "r²SCAN+rVV10": -0.39, "optB88-vdW": -0.43, "RPBE": -0.74}], "agreement": {"margin": 0.05, "all methods but RPBE": {"on_each_member's_sign": {"agree": 2, "disagree": 0, "too_close_to_tell": 1}, "on_each_pair's_order": {"agree": 3, "disagree": 0}}, "all methods": {"on_each_member's_sign": {"agree": 2, "disagree": 0, "too_close_to_tell": 1}, "on_each_pair's_order": {"agree": 2, "disagree": 1}}, "r²SCAN+rVV10 against rev-vdW-DF2": {"on_each_member's_sign": {"agree": 2, "disagree": 0, "too_close_to_tell": 1}, "on_each_pair's_order": {"agree": 3, "disagree": 0}, "mean_difference": 0.0267, "mean_absolute_difference_as_percent_of_the_mean_size": 24.3, "mean_absolute_difference_in_changes_between_members_as_percent_of_their_mean_size": 32.5}, "optB88-vdW against rev-vdW-DF2": {"on_each_member's_sign": {"agree": 2, "disagree": 0, "too_close_to_tell": 1}, "on_each_pair's_order": {"agree": 3, "disagree": 0}, "mean_difference": -0.0233, "mean_absolute_difference_as_percent_of_the_mean_size": 17.6, "mean_absolute_difference_in_changes_between_members_as_percent_of_their_mean_size": 30.0}, "RPBE against rev-vdW-DF2": {"on_each_member's_sign": {"agree": 2, "disagree": 0, "too_close_to_tell": 1}, "on_each_pair's_order": {"agree": 2, "disagree": 1}, "mean_difference": -0.213, "mean_absolute_difference_as_percent_of_the_mean_size": 86.5, "mean_absolute_difference_in_changes_between_members_as_percent_of_their_mean_size": 70.0}}}, {"quantity": "the barrier, as the rise from the reactants to the highest of them, the top and the products, in eV", "methods_and_checks": ["Plane-wave PAW DFT. rev-vdW-DF2 made the structures and vibrations, from starts that learned potentials proposed, and r²SCAN+rVV10, optB88-vdW and RPBE are single points on those structures. optB88-vdW is close kin to rev-vdW-DF2, so their agreement shows little, and RPBE has no dispersion, so it binds large fragments too weakly. A star marks what is adsorbed. Each fragment is alone in its cell on a clean face, where a film that grows is crowded and rough. Energies are electronic, with no zero-point energy unless they say so. Against 15 barriers of small molecules on Ru, Rh, Ir and NiAl, derived from measurements (three are those of functionals that match molecular beams, one of them RPBE), the mean absolute error was 0.41 eV (46% of the mean size) in rev-vdW-DF2, 0.50 (55%) in r²SCAN+rVV10, 0.35 (39%) in optB88-vdW and 0.16 (18%) in RPBE. On average rev-vdW-DF2 put the 7 from the gas 0.56 eV (77%) too low, the 5 splittings on the surface 0.29 eV (31%) too low and the 3 recombinations 0.28 eV (22%) too high. In rev-vdW-DF2, 29 differences between them of over 0.2 eV (0.87 on average) were 58% off, and 86% had the right sign. So rev-vdW-DF2 missed our pass mark (0.2 eV and 25%, with differences under 50% off and 85% right in sign). RPBE met it. Trends between faces are barely tested. No measured case had a halogen, a precursor or a large ligand, or was on Mo or a silicide. In all 26 whole reactions that were checked against tabulated enthalpies (of metal halides, carbonyls and RuO₄), all four methods put the way from the gaseous precursor to the film too far uphill, by a mean 1.6 to 1.9 eV a molecule (47% to 57% of the mean size). Their spread doesn't show this error, and how it's shared among the steps is unknown."], "members": [{"member": "Ir(100)", "note": "In DFT a rough band between a minimum of the reactants and one of the products showed no saddle above both, so the top is the highest minimum on it.", "rev-vdW-DF2": 2.49, "r²SCAN+rVV10": 2.4, "optB88-vdW": 2.41, "RPBE": 2.26}, {"member": "Ir(111)", "note": "Ir(CH2CHCH2)(CO)3* has a ligand that touches its Ir only by another atom than the usual C, which is 2.81 Å away. Ir(CH2CHCH2)(CO)3* is 0.35 eV higher in rev-vdW-DF2 in the lowest pose found with no bond past the usual limit. ", "rev-vdW-DF2": 2.61, "r²SCAN+rVV10": 2.74, "optB88-vdW": 2.63, "RPBE": 2.79}, {"member": "Ir(211)", "note": "On the lowest proposed path DFT couldn't converge this step's saddle, so the barrier is only an estimate, which may be too high or too low. Further bonds part past its top. ", "r²SCAN+rVV10": 2.09, "optB88-vdW": 1.95, "RPBE": 2.27}]}]}